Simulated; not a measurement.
{"series": "Cu(hfac)(vtms)* → Cu(vtms)* + hfac* (vtms is vinyltrimethylsilane, SiC5H12) (hfac is hexafluoroacetylacetonate, C5HO2F6) on θ-CuAl₂(001)", "what_changes": "the layer that covers the face", "about": "These values are gathered from the members' own records, and the series may have further members that aren't given here. A pair of members is compared in the methods that have both. The methods disagree on it if two put it in opposite orders, each by more than any stated margin, and it's otherwise too close to tell if one is within that margin. Signs are counted likewise. A percentage is null where the mean size is within the margin. Agreement between methods doesn't show that they're right.", "quantities": [{"quantity": "the top above the free molecule, in eV", "methods_and_checks": ["Plane-wave PAW DFT. rev-vdW-DF2 made the structures and vibrations, from starts that learned potentials proposed, and r²SCAN+rVV10, optB88-vdW and RPBE are single points on those structures. optB88-vdW is close kin to rev-vdW-DF2, so their agreement shows little. RPBE has no dispersion, so it binds large fragments too weakly, to the slab and to each other. A star marks what is adsorbed. Energies are electronic, with no zero-point energy unless they say so. PET-MAD ran with D3 dispersion. A covered cell keeps its whole layer, and no barrier to getting through that is counted. Against 15 barriers of small molecules on Ru, Rh, Ir and NiAl, derived from measurements (three are those of functionals that match molecular beams, one of them RPBE), the mean absolute error was 0.41 eV (46% of the mean size) in rev-vdW-DF2, 0.50 (55%) in r²SCAN+rVV10, 0.35 (39%) in optB88-vdW and 0.16 (18%) in RPBE. On average rev-vdW-DF2 put the 7 from the gas 0.56 eV (77%) too low, the 5 splittings on the surface 0.29 eV (31%) too low and the 3 recombinations 0.28 eV (22%) too high. In rev-vdW-DF2, 29 differences between them of over 0.2 eV (0.87 on average) were 58% off, and 86% had the right sign. So rev-vdW-DF2 missed our pass mark (0.2 eV and 25%, with differences under 50% off and 85% right in sign). RPBE met it. Trends between faces are barely tested. No measured case had a halogen, a precursor or a large ligand, or was on Mo or a silicide. That check is of clean faces. Among spectators only two values were checked, water's binding among O on Ru and CO's barrier to burning among O on Rh (with 0.44 of a layer, against the measured 0.5), and the mean absolute error was 0.18 eV (20% of the mean size) in rev-vdW-DF2, 0.33 (37%) in r²SCAN+rVV10, 0.18 (21%) in optB88-vdW and 0.27 (30%) in RPBE. These are too few for a pass."], "members": [{"member": "none", "rev-vdW-DF2": -3.23, "r²SCAN+rVV10": -3.32, "optB88-vdW": -3.6, "RPBE": -1.15}, {"member": "CH3CH(CH2)CH3*, 3 in the cell, or 1.6 a nm² (CH3CH(CH2)CH3 is isobutyl, C4H9)", "note": "Its own record lists doubts. ", "rev-vdW-DF2": -3.37, "r²SCAN+rVV10": -3.4, "optB88-vdW": -3.89, "RPBE": -0.69}, {"member": "hfac*, 3 in the cell, or 1.6 a nm² (hfac is hexafluoroacetylacetonate, C5HO2F6)", "note": "Its own record lists doubts. ", "r²SCAN+rVV10": -1.79, "optB88-vdW": -1.99, "RPBE": 1.32}, {"member": "C2H5*, 10 in the cell, or 5.5 a nm²", "note": "In DFT a rough band between a minimum of the reactants and one of the products showed no saddle above both, so the top is the highest minimum on it. Its own record lists doubts. ", "rev-vdW-DF2": 0.32, "r²SCAN+rVV10": -0.26, "optB88-vdW": -0.04, "RPBE": 4.25}, {"member": "CH3*, 10 in the cell, or 5.5 a nm²", "note": "Its own record lists doubts. ", "rev-vdW-DF2": -1.96, "r²SCAN+rVV10": -2.35, "optB88-vdW": -2.33, "RPBE": 1.46}, {"member": "H*, 25 in the cell, or 13.7 a nm²", "note": "Its own record lists doubts. ", "rev-vdW-DF2": -2.64, "r²SCAN+rVV10": -2.62, "optB88-vdW": -3.11, "RPBE": -0.12}, {"member": "Al*, 29 in the cell, or 15.9 a nm²", "note": "Its own record lists doubts.", "rev-vdW-DF2": -2.87, "r²SCAN+rVV10": -3.11, "optB88-vdW": -3.19, "RPBE": -0.56}, {"member": "Cu*, 40 in the cell, or 21.9 a nm²", "note": "Its own record lists doubts.", "rev-vdW-DF2": -2.02, "r²SCAN+rVV10": -2.76, "optB88-vdW": -2.27, "RPBE": 0.19}]}]}